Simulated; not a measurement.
{"formula": "LuScO3", "space_group": "P6_3cm", "property": "dielectric response", "method": {"name": "r²SCAN perturbation theory, at 0 K", "program": "dft", "known_error": "In our tests against measurements, in r²SCAN, electronic permittivities under 5, in transition metals' compounds, were typically 10% off (4 crystals), and static ones under 20 were 4% off (85, mostly measured at room temperature)."}, "notes": ["The indices and the reflectance, at normal incidence, hold well below the gap and above the vibrations, and the polarisability is by Clausius and Mossotti's relation. A single permittivity is a mean over directions, and the single index and the reflectance follow from the mean electronic permittivity. The principal indices are listed lowest first, and the birefringence is their spread.", "Tensors have x along a and y in the plane of a and b, and a Born tensor is that of the atom at its site's listed position, with a row for each direction of the field. An element's sites are numbered in the structure's order.", "The listed frequencies are harmonic, at Γ and transverse, with each degenerate set given once. Stability away from Γ wasn't calculated.", "The static permittivity is for a cell that keeps its shape, so it leaves out any part from a piezoelectric strain.", "The remaining notes are on the crystal's structure and ground state.", "The gap in r²SCAN is typically 20 to 30% too narrow, by our tests."], "structure": {"cell": {"a": 6.082, "c": 12.086}, "sites": [["Lu", "2a", 0, 0, 0], ["Lu", "4b", "1/3", "2/3", 0.0393], ["Sc", "6c", 0.3336, 0, 0.2729], ["O", "2a", 0, 0, 0.3013], ["O", "4b", "1/3", "2/3", 0.2504], ["O", "6c", 0.3055, 0, 0.1037], ["O", "6c", 0.3623, 0, 0.4405]], "relaxed_in": "r²SCAN", "starting_structure": "a calculated one from the Materials Project"}, "values": {"static_permittivity": 15.9, "electronic_permittivity": 4.05, "ionic_permittivity": 11.8, "refractive_index": 2.01, "principal_refractive_indices": [1.992, 1.992, 2.052], "birefringence": 0.06, "reflectance_below_the_gap": 0.113, "electronic_polarisability_Å3_per_formula_unit": 7.77, "static_permittivity_tensor": [[14.0, 0, 0], [0, 14.0, 0], [0, 0, 19.7]], "electronic_permittivity_tensor": [[3.97, 0, 0], [0, 3.97, 0], [0, 0, 4.21]], "born_charges_e": [{"site": "Lu1", "mean": 3.72, "tensor": [[3.85, 0, 0], [0, 3.85, 0], [0, 0, 3.47]]}, {"site": "Lu2", "mean": 3.74, "tensor": [[3.91, 0.06, 0], [-0.06, 3.91, 0], [0, 0, 3.41]]}, {"site": "Sc", "mean": 3.68, "tensor": [[3.22, 0, -0.16], [0, 3.29, 0], [-0.08, 0, 4.53]]}, {"site": "O1", "mean": -2.32, "tensor": [[-2.52, 0, 0], [0, -2.52, 0], [0, 0, -1.92]]}, {"site": "O2", "mean": -2.33, "tensor": [[-2.59, -0.01, 0], [0.01, -2.59, 0], [0, 0, -1.83]]}, {"site": "O3", "mean": -2.55, "tensor": [[-2.32, 0, -0.22], [0, -2.33, 0], [-0.13, 0, -2.99]]}, {"site": "O4", "mean": -2.54, "tensor": [[-2.23, 0, -0.19], [0, -2.28, 0], [-0.1, 0, -3.1]]}], "infrared_active_frequencies_cm-1": [107, 125, 145, 158, 190, 246, 265, 270, 288, 345, 356, 382, 403, 407, 409, 432, 464, 488, 511, 536, 538, 636, 645], "permittivity_that_each_adds": [0.4, 0.05, 0.01, 0.01, 2.17, 0.18, 1.82, 1.12, 2.54, 0.47, 0.01, 0.01, 1.19, 0.1, 0.55, 0.05, 0.03, 0.25, 0.2, 0.51, 0.13, 0.0, 0.0], "other_optical_frequencies_cm-1": [67, 76, 93, 106, 116, 139, 140, 161, 196, 208, 262, 264, 275, 284, 289, 299, 313, 358, 363, 374, 379, 393, 398, 411, 461, 462, 482, 508, 508, 514, 520, 533, 635, 645, 712], "highest_polar_longitudinal_frequency_cm-1": 709}, "ground_state": {"method": "r²SCAN", "program": "dft", "energy_above_hull_meV_per_atom": 45, "magnetic_order": "none"}, "notes_on_the_results": {"notes": ["Of the 11.8 that the ions add to the mean permittivity, 2.54 comes from the vibration at 288 cm⁻¹ (kinetic energy 54% O and 39% Sc), 2.17 from that at 190 cm⁻¹ (63% O and 29% Lu) and 1.82 from that at 265 cm⁻¹ (48% O and 44% Sc). The lowest vibration that adds 0.1 or more is at 107 cm⁻¹ (95% Lu), and adds 0.40. The polar vibrations' mean frequency, weighted by what each adds and taken over inverse squares, is 247 cm⁻¹.", "The lowest optical vibration's kinetic energy is 91% Lu, and the highest one's 72% O and 28% Sc."]}, "run_times": {"this_property": ["r²SCAN DFPT Γ-point phonons, permittivity and Born charges with their ground state (30 atoms, 32 k-points, further k-points of its own for the field's response): 5.2 min on 4 vCPUs (Intel Xeon 6975P-C)."]}}